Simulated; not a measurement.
{"formula": "Ca2CuO3", "space_group": "Immm", "property": "the elastic constants, and the bulk, shear and Young's moduli", "method": {"name": "small strains, starting from the crystal as relaxed in SCAN", "program": "VASP 6.6.1", "run_in": "SCAN", "as_run": ["VASP strained the relaxed crystal, in SCAN."], "by_quantity": ["bulk modulus: SCAN, Hill's mean"], "in_general": "The cell is strained slightly along each independent direction, its atoms are relaxed, and the elastic constants are read from the stresses, in the ground state's own method and magnetic order. The moduli are Hill's means for a dense polycrystal at 0 K. They say how a perfect crystal gives at first, and nothing of when it yields or breaks. Our DFT code, VASP or ABINIT gives the forces and stresses, and our own scripts fit the constants to them. Outside our DFT code they also relax the atoms, and they correct VASP's stress for its cutoff."}, "notes": ["VASP strained the relaxed crystal, in SCAN."], "values": {"bulk_modulus_in_GPa": 127, "shear_modulus_in_GPa": 72, "Young's_modulus_in_GPa": 182}, "structure": {"cell": {"a": 3.24, "b": 3.766, "c": 12.11}, "sites": [["Ca", "4i", 0, 0, 0.3503], ["Cu", "2a", 0, 0, 0], ["O", "2d", 0.5, 0, 0.5], ["O", "4i", 0, 0, 0.1604]], "relaxed_in": "SCAN", "starting_structure": "a measured one from the Crystallography Open Database"}, "notes_on_the_results": {"notes": ["Elastic constants in GPa (atoms relaxed under strains of about 1%, x along a and y in the plane of a and b, averaged over magnetic domains): C₁₁ = 194, C₁₂ = 39.5, C₁₃ = 50.6, C₂₂ = 288, C₂₃ = 124, C₃₃ = 284, C₄₄ = 114, C₅₅ = 49.0, C₆₆ = 42.9.", "A polycrystal, by Hill's mean: bulk modulus 127 GPa, shear modulus 72.2 GPa, Young's modulus 182 GPa, Poisson's ratio 0.26."]}, "run_times": {"this_calculation": ["The learned potential PET-OMat, finite-difference Hessian to precondition DFT's relaxation, 9 runs (12 atoms): 9 to 14 s each on 4 vCPUs (Intel Xeon), summing to 94 s.", "VASP, SCAN relaxation in a fixed cell for the elastic constants, 5 runs (12 atoms, 135 k-points, spin-polarised, 2 steps): 6.6 to 10 min each on 16 vCPUs, summing to 43 min.", "VASP, SCAN relaxation in a fixed cell for the elastic constants, 4 runs (12 atoms, 135 k-points, spin-polarised): from 9.6 min (2 steps) to 13 min (3 steps) on 32 vCPUs (AMD EPYC), summing to 44 min.", "Together these used 35 vCPU-hours."]}}